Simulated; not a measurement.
{"formula": "Ag2Al2TeSe3", "space_group": "C2", "property": "surface energy and band edges", "of": {"face": "(0 0 1)", "terminations": ["Se, with Al at 0.54 Å beneath it as cut", "Ag, with Te at 0.69 Å beneath it as cut"]}, "method": {"name": "r²SCAN+rVV10 on a slab, with HSE06 for the band edges that are marked so", "program": "dft", "known_error": "In our tests on ten faces, ionisation energies were on average 0.4 eV off in HSE06 and 0.8 in r²SCAN, and up to 1.1 and 1.7 too low (MgO), and seven faces' affinities 0.3 and 0.4 eV off on average, and up to 0.9 and 1.2; the surface energy is untested."}, "notes": ["The cut breaks 7.9 Ag–Se (2.64 to 2.67 Å) and 2.6 Al–Te (2.60 Å) bonds per nm², for the two new faces together.", "The slab's two sides differ, so its energy and stress are their means, and any pair of numbers is in the order of the terminations.", "The slab is bare and stoichiometric. A learned potential (PET-OMat) chose its cut and starting positions, from which r²SCAN+rVV10 relaxed it, with its middle held. A reconstruction may have been missed.", "The values leave out spin–orbit coupling.", "The remaining notes are on the crystal's structure and ground state.", "r²SCAN+rVV10 puts Cu's and Ag's filled d levels too high, so such a compound's gap is typically 0.6 to 1.1 eV too narrow, and can close."], "caution": "Some of these results are doubtful; see the notes after them.", "values": {"mean_surface_energy_J_per_m2": 0.47, "ionisation_energy_eV": [5.93, 5.6], "electron_affinity_eV": [4.25, 3.91], "ionisation_energy_hse06_eV": [6.28, 5.91], "electron_affinity_hse06_eV": [4.08, 3.72], "mean_tensile_surface_stress_averaged_over_directions_N_per_m": 0.3, "outer_atoms_move_out_from_slab_middle_A": [{"Se": -0.09}, {"Ag": -0.99}]}, "structure": {"cell": {"a": 12.573, "b": 6.013, "c": 6.137, "beta": 117.71}, "sites": [["Ag", "4c", 0.133, 0, 0.873], ["Al", "4c", 0.129, 0.5251, 0.3892], ["Te", "2a", 0, 0.2886, 0], ["Se", "2b", 0, 0.7369, 0.5], ["Se", "4c", 0.2495, 0.2697, 0.7107]], "relaxed_in": "r²SCAN+rVV10", "starting_structure": "a calculated one from the Open Quantum Materials Database", "slab": {"atoms": 32, "thickness_A": 21.7, "surface_cell": {"a": 6.01, "b": 6.97, "gamma": 64.4}}}, "ground_state": {"method": "r²SCAN+rVV10", "program": "dft", "energy_above_hull_meV_per_atom": 29, "magnetic_order": "none"}, "notes_on_the_results": {"notes": ["Relaxing forms new Ag–Ag bonds of 2.88 Å.", "It moves Ag atoms by up to 1.2 Å, so the values are of a face that has rearranged, and may no longer end as it was cut."]}, "run_times": {"this_property": ["The learned potential PET-OMat, first guess at the structure, which DFT may not use (8 atoms): 16 s on 4 vCPUs (AMD EPYC).", "The learned potential PET-OMat, screening and relaxations of candidate slabs, 3 runs (at most 128 atoms): from 64 s (1 face) to 5.7 min (15 faces) on 16 vCPUs (AMD EPYC), summing to 8.2 min.", "r²SCAN+rVV10 single point, 12 runs (12 k-points, cell with vacuum): from 17 s (24 atoms) to 36 s (32 atoms) on 16 vCPUs (AMD EPYC), summing to 5.6 min.", "r²SCAN+rVV10 single point, 7 runs: from 16 s (8 atoms, 60 k-points) to 35 s (24 atoms, 4 k-points, cell with vacuum) on 4 vCPUs (AMD EPYC), summing to 3.0 min.", "r²SCAN+rVV10 relaxation in a fixed cell, 8 runs (9 k-points, cell with vacuum): from 28 s (24 atoms, 5 steps) to 52 s (32 atoms, 5 steps) on 16 vCPUs (AMD EPYC), summing to 5.3 min.", "r²SCAN+rVV10 single point with band energies, 4 runs (32 atoms, 12 k-points, bands at 20 k-points, cell with vacuum): 64 to 75 s each on 16 vCPUs (AMD EPYC), summing to 4.6 min.", "r²SCAN+rVV10 single point with band energies, 2 runs (8 atoms, bands at 1 k-point): 11 s (32 k-points) and 12 s (50 k-points) on 4 vCPUs (AMD EPYC).", "HSE06 single point with band energies (8 atoms, 50 k-points, bands at 3 k-points): 53 s on 16 vCPUs (AMD EPYC).", "HSE06 single point, 4 runs (24 atoms, 4 k-points, cell with vacuum): 5.4 to 6.7 min each on 16 vCPUs (AMD EPYC), summing to 25 min.", "Together these used 13 vCPU-hours.", "These runs were for 4 cuts of its faces together."]}}